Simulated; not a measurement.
{"property": "core-level binding energies and their shifts (XPS)", "surface": "amorphous SiO₂ with 4.1 OH per nm²", "species": "What this step leaves on the surface.", "step": "Surface group's replacement, on amorphous SiO₂ with 4.1 OH per nm²: aniline replaces a surface OH with NHPh, releasing H₂O", "equation": "OH* + aniline → NHPh* + H₂O", "notation": "A star marks what is bound to the surface.", "molecules": ["aniline", "H₂O, water"], "structure_from": "r²SCAN+rVV10 in our DFT code relaxed it, after a search with a learned potential. In that functional the step's energy is +0.16 eV, where a negative one is downhill. That doesn't show that the step occurs, and the product may have lower forms.", "series": ["Core levels after a step on several surfaces: aniline replaces a surface OH with NHPh, releasing H₂O, changing the surface", "Core levels after a step on amorphous SiO₂ with 4.1 OH per nm²: HY replaces a surface OH with Y, releasing H₂O, changing the molecule HY"], "slab": "The slab was cut from a glass that the learned potential PET-MAD-S 1.6 quenched from the melt, and that r²SCAN+rVV10 relaxed to zero stress. Its lower part is held, and the cut bonds there are capped with H or OH. That potential chose which silanols to condense, and annealed the top, and r²SCAN+rVV10 then chose among several forms. Here its cell has 59 O, 29 Si, 17 H, N and 6 C in all, on 1.45 nm², which makes 0.69 of the added species per nm². This is one patch of 1.5 nm² of one glass, whose sites differ from each other and from other patches'. It has strained small rings, and hollows about 5 Å deep. The clean face is metastable, as a rearranged form of a slab of 101 atoms lies about 1.6 eV lower in r²SCAN+rVV10.", "definition": "A binding energy is the energy that takes one electron out of that atom's core shell, with the other electrons relaxed and the nuclei held, as in the main line of an X-ray photoelectron spectrum (XPS). It counts from the clean face's vacuum level, with the substrate's own lines held where they are on the clean face, as spectra are aligned in practice. A measured spectrum counts from the sample's Fermi level, and so lies several eV lower, so it's the distances between the lines here, the substrate's included, that compare with one. A shift is this line less the other, so that a positive one is a higher binding energy. Its initial-state part is the change in the depth of the shell's Kohn–Sham level without a hole, and its final-state part is the rest, which is negative where the hole is better screened. Satellites, multiplets and vibrations are left out.", "method": "Plane-wave PAW DFT in VASP 6.6.1, in r²SCAN, HSE06 and PBEsol, all on that one structure, with a cutoff of 450 eV, real-space projectors, Gaussian smearing of 0.05 eV, the Γ point, and the Coulomb kernel cut off across the vacuum. The PAW files are O, Si_GW, H, N_GW and C. Each energy is the difference of two self-consistent total energies, with and without the hole (ΔSCF). The hole is spherical and has no spin, and the rest of the core is frozen. The runs have no spin. The electron leaves the slab. Our own classical correction turns the thin slab, with a hole in every cell, into a thick solid with one hole. It treats the hole as a charge in a layered dielectric (after Komsa and Pasquarello, Phys. Rev. Lett. 110, 095505, 2013), whose permittivity is the slab's own answer to a field in r²SCAN. With a hole the bands' fillings are held, with few or no empty bands, so VASP's warnings of too few bands and of their order are expected. The energy is minimised until a step gains under 3 meV, or for at most 16 steps (twice, if those still gain over 30), in PBEsol from the ground state's orbitals, and then in each other functional from the last one's. That aims at the state which grows out of the ground state, though where the hole pulls an empty level down, electrons can drift into it. Charges are Bader's, from critic2, and count the hole's own. They're only a rough guide to a shift, since a hole makes its atom's basin swell, and the border between two atoms of one element moves easily. So a species' gain of Bader electrons overstates what the hole draws from the slab, most of all where its atom is bonded to the surface. A bond here is a distance within about 0.4 Å of the sum of two covalent radii.", "scale": "The calculation gives only differences, so each functional is made to match one measured line of each element, which no shift depends on: N 1s at 405.52 eV in NH3 gas (as given by Jana and Herbert, 2023); C 1s at 290.84 eV in CH4 gas (as given by Wang and Chong, 2025); Si 2p3/2 at 107.1 eV in SiH4 gas (our estimate from the 107.3 eV that Ozaki et al., 2016 give for Si 2p, which we take for the doublet's centre); O 1s at 539.9 eV in H2O gas (as given by Ozaki et al., 2016).", "known_errors": "Our lab check was on OH, water and small molecules on oxides, half of them on TiO₂. r²SCAN missed 14 measured shifts between two lines of one element in one sample by 0.30 eV on average, or 11% of their mean size (HSE06 by 0.31 eV and PBEsol by 0.29 eV), and by 1.1 at most, and had the right sign in 14 of the 14 of 0.2 eV or more. It missed 4 distances between lines of unlike elements by 0.34 eV on average, or 0.16% (HSE06 by 0.26 eV and PBEsol by 0.53 eV), and by 0.5 at most. That met our own marks. It had no case like this one, with such a species on this sort of substrate, so these values' errors may be larger. On the molecules by which we chose the PAW files, r²SCAN's shifts differed on average from those of all-electron PySCF, whose whole core relaxes, by 0.04 eV for N (1%; 8 molecules; 0.02 eV in the final-state part alone), 0.05 eV for C (1%; 10 molecules; 0.03 eV in the final-state part alone), 0.18 eV for Si (7%; 6 molecules; 0.11 eV in the final-state part alone) and 0.03 eV for O (2%; 8 molecules; 0.05 eV in the final-state part alone). In tests on a few insulators and semiconductors, a line moved by 0.03 eV on average and 0.16 at most with the holes twice as far apart, at the same coverage (21 holes, in PBEsol); by 0.03 eV on average and 0.10 at most with a thicker slab (9 holes, in PBEsol); by 0.01 eV on average and 0.08 at most with a finer k-mesh (15 holes, in PBEsol); by 0.03 eV on average and 0.13 at most with a cutoff of 600 eV and exact projectors (9 holes, in r²SCAN). Between our thin slabs of one compound, the distance of the substrate's own lines from each other varies by up to about 0.4 eV (0.7 in SrTiO₃). No shift of a surface species from a free molecule was checked against measurements, and such a one also has the error of the face's vacuum level. The lines are for this coverage, and include the field of the species in the other cells. In three PBEsol tests outside metals, a quarter of the coverage moved a line by 0.14 to 0.37 eV, or 14 to 27% of the species' change to the vacuum level. A line also depends on its structure: bonds 0.02 Å shorter moved one molecule's Hf 4f by 0.22 eV.", "substrate": {"about": "Its own lines are of a hole on one atom near the clean slab's middle, which is only 5 Å under its outermost atoms, moved by their initial-state shifts to the mean of that element's atoms there.", "binding_energy_eV": {"Si 2p3/2": {"r²SCAN": 108.86, "HSE06": 108.91, "PBEsol": 108.59}, "O 1s": {"r²SCAN": 538.2, "HSE06": 538.17, "PBEsol": 538.16}}, "standard_deviation_of_those_atoms'_levels_in_r²SCAN_eV": {"Si": 0.18, "O": 0.16}, "electronic_permittivity_in_the_slab's_middle_in_r²SCAN": 2.3, "change_of_the_vacuum_level_from_the_clean_face's_in_r²SCAN_eV": -0.05}, "lines": [{"line": "N 1s", "atom": "N1", "which_is": "N in C6H6N, bonded to H and C, and to Si of the surface", "atoms_like_it_with_itself": 1, "bond_lengths_ang": {"H": [1.01], "C": [1.4], "surface Si": [1.71]}, "height_over_the_clean_face's_outermost_heavy_atom_ang": -0.2, "binding_energy_eV": {"r²SCAN": 404.59, "HSE06": 404.61, "PBEsol": 404.62}, "shifts": [{"from": "free aniline's N bonded to 2 H and C", "eV": {"r²SCAN": -0.69, "HSE06": -0.67, "PBEsol": -0.69}, "initial-state_part_in_r²SCAN_eV": 0.44, "final-state_part_in_r²SCAN_eV": -1.13}], "in_r²SCAN": {"bader_charge_without_and_with_the_hole_e": [-1.63, -1.38], "species'_gain_of_bader_electrons_with_the_hole": 0.16, "correction_for_the_hole's_images_already_included_eV": 2.31}}, {"line": "C 1s", "atom": "C2", "which_is": "C in C6H6N, bonded to 2 C and N", "atoms_like_it_with_itself": 1, "bond_lengths_ang": {"C": [1.4, 1.4], "N": [1.4]}, "height_over_the_clean_face's_outermost_heavy_atom_ang": 0.1, "binding_energy_eV": {"r²SCAN": 291.34, "HSE06": 291.42, "PBEsol": 291.35}, "shifts": [{"from": "free aniline's C bonded to N and 2 C", "eV": {"r²SCAN": 0.0, "HSE06": 0.01, "PBEsol": -0.06}, "initial-state_part_in_r²SCAN_eV": 0.8, "final-state_part_in_r²SCAN_eV": -0.8}], "in_r²SCAN": {"bader_charge_without_and_with_the_hole_e": [0.36, -0.82], "species'_gain_of_bader_electrons_with_the_hole": 0.1, "correction_for_the_hole's_images_already_included_eV": 2.36}}, {"line": "C 1s", "atom": "C3", "which_is": "C in C6H6N, bonded to H and 2 C", "atoms_like_it_with_itself": 5, "bond_lengths_ang": {"H": [1.08], "C": [1.39, 1.39]}, "height_over_the_clean_face's_outermost_heavy_atom_ang": -0.5, "binding_energy_eV": {"r²SCAN": 289.97, "HSE06": 290.04, "PBEsol": 289.98}, "shifts": [{"from": "free aniline's C bonded to H and 2 C (the mean of 2 such atoms, at 290.08 eV in r²SCAN)", "eV": {"r²SCAN": -0.1, "HSE06": -0.11, "PBEsol": -0.16}, "initial-state_part_in_r²SCAN_eV": 0.64, "final-state_part_in_r²SCAN_eV": -0.74}], "in_r²SCAN": {"bader_charge_without_and_with_the_hole_e": [-0.05, -1.24], "species'_gain_of_bader_electrons_with_the_hole": 0.08, "range_of_the_like_atoms'_initial-state_shifts_from_this_one_eV": [-0.21, 0.13], "correction_for_the_hole's_images_already_included_eV": 2.34}}, {"line": "Si 2p3/2", "atom": "Si4", "which_is": "surface Si bonded to 3 O, and to N of the species", "atoms_like_it_with_itself": 1, "bond_lengths_ang": {"O": [1.61, 1.61, 1.65], "species N": [1.71]}, "height_over_the_clean_face's_outermost_heavy_atom_ang": -1.7, "binding_energy_eV": {"r²SCAN": 108.52, "HSE06": 108.57, "PBEsol": 108.29}, "shifts": [{"from": "the substrate's own line", "eV": {"r²SCAN": -0.34, "HSE06": -0.35, "PBEsol": -0.3}, "initial-state_part_in_r²SCAN_eV": -0.24, "final-state_part_in_r²SCAN_eV": -0.1}], "in_r²SCAN": {"bader_charge_without_and_with_the_hole_e": [3.2, 3.4], "correction_for_the_hole's_images_already_included_eV": 2.2}}], "agreement_of_the_functionals": {"shifts_whose_sign_they_agree_on": 3, "shifts_whose_sign_they_disagree_on": 0, "other_shifts_within_0.1_eV_of_zero_in_one_or_more": 1, "their_mean_span": "0.05 eV, or 17% of the shifts' mean size"}, "clean_face's_top_atoms'_binding_energies_in_r²SCAN_eV": ["Si bonded to 4 O, 1.7 Å deep: 108.88"], "structure": {"about": "In Å, with z along the outward normal. The atoms with lines are numbered, and the rest of the species and the slab's nearest atoms follow.", "cell_ang": [[12.048, 0.0, 0.0], [-0.184, 12.041, 0.0], [0.0, 0.0, 23.0]], "atoms": ["N1 0.00 0.00 0.00", "C2 1.22 0.64 0.23", "C3 3.55 0.97 -0.34", "Si4 -0.69 -0.39 -1.52", "C 1.34 1.64 1.20", "C 2.55 2.30 1.39", "C 3.66 1.98 0.61", "C 2.35 0.31 -0.53", "H -0.69 0.19 0.72", "H 0.48 1.89 1.81", "H 2.63 3.06 2.15", "H 4.60 2.49 0.76", "H 4.41 0.69 -0.93", "H 2.28 -0.51 -1.24", "O -0.24 0.70 -2.61", "O -2.28 -0.27 -1.29", "O -0.31 -1.90 -2.06", "H 0.89 3.59 0.03", "O 4.07 -1.53 -2.76", "O 1.64 -1.37 -3.65", "Si 3.13 -0.83 -3.89", "O 3.08 0.80 -3.81", "O -4.78 -0.35 -1.07", "Si 0.68 -2.57 -3.18", "O 0.16 4.20 -0.17", "H -2.75 -2.66 -1.41", "Si -0.48 1.25 -4.10", "Si -3.58 0.73 -1.18", "O -3.54 1.63 0.14", "O -2.98 -0.24 -4.02", "O 3.57 -3.65 -1.14", "Si 4.66 -2.88 -2.07", "H -1.66 3.83 -0.10", "O 5.85 -2.48 -1.08"]}, "run_times": ["the ground state of a slab in VASP, in PBEsol and then r²SCAN and then HSE06, with its answer to a field (112 atoms): 1,292 s on 16 vCPUs (AMD EPYC).", "a core hole of a slab in VASP, in PBEsol and then r²SCAN and then HSE06, 4 runs (112 atoms): 579 to 727 s each on 16 vCPUs (AMD EPYC)."]}